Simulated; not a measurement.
{"formula": "NbPd12Cu6", "space_group": "R-3", "property": "orbital make-up of the electronic states", "method": {"name": "r²SCAN, with Löwdin's projections of the states", "program": "our DFT code", "known_error": "In our tests on 61 crystals, our DFT code and VASP agreed within 0.05 eV on a centre and 1 point on a share nine times in ten, but another choice of orbitals often changes a share by 10 to 60% of itself, and typically moves a centre by 0.1 eV, or by 0.3 for an early metal's d and 0.7 for a metal's p."}, "notes": ["Our DFT code projects the states on free atoms' orbitals, made orthogonal by Löwdin's method, and our own script averages over energy, so counts and shares are approximate.", "A shell's centre is the mean energy of the middle 80% of its filled states, over all its element's atoms, and its marks are the means around their 10% and 90% points. Its count includes its share of the bonds, so a formally empty shell has one too.", "Energies are from the Fermi level, and states are counted down to −12 eV, or −17 for Nb 4d. A shell may have gaps between its marks, so its centre is a mean and needn't be a level. Weight in a distant band can pull a mark far out, and the centre too.", "Densities of states are of both spins, and are converged to about 5%, except beside narrow peaks and in dips. Those at the Fermi level are averaged over about 0.1 eV, so beside a steep edge they take in its tail.", "The rest of the states lies in shells that aren't named, such as most elements' outer s, or in no orbital, as between the atoms. Most metals' empty p shells aren't projected on, so their neighbours' counts and shares take in part of that weight."], "structure": {"cell": {"a": 11.758, "c": 6.688}, "sites": [["Nb", "3a", 0, 0, 0], ["Pd", "18f", 0.0133, 0.1403, 0.6666], ["Pd", "18f", 0.0669, 0.5614, 0.6708], ["Cu", "18f", 0.0349, 0.2809, 0.3272]], "relaxed_in": "r²SCAN", "starting_structure": "a calculated one from the Alexandria database"}, "values": {"filled_shells": {"Nb 4d": {"electrons_per_atom": 3.8, "centre_eV": -3.42, "lower_mark_eV": -5.2, "upper_mark_eV": -0.8}, "Pd 4d": {"electrons_per_atom": 9.4, "centre_eV": -2.84, "lower_mark_eV": -4.9, "upper_mark_eV": -0.8}, "Cu 3d": {"electrons_per_atom": 9.8, "centre_eV": -2.24, "lower_mark_eV": -3.8, "upper_mark_eV": -1.0}}, "states_at_the_fermi_level_per_eV_per_atom": 0.37, "mean_states_per_eV_per_atom_in_ranges_from_the_fermi_level": {"−1.5 to 0 eV": 1.5, "−0.3 to 0 eV": 0.56, "0 to 0.3 eV": 0.46, "0 to 1.5 eV": 0.41}, "shares_at_the_fermi_level_percent": {"Pd 4d": 53, "Cu 3d": 11, "Nb 4d": 9, "the rest": 27}, "states_at_the_fermi_level_per_eV_per_atom_of_its_element": {"Nb 4d": 0.62, "Pd 4d": 0.31, "Cu 3d": 0.13}}, "ground_state": {"method": "r²SCAN", "program": "our DFT code", "energy_above_hull_meV_per_atom": 34, "magnetic_order": "none"}, "notes_on_the_results": {"notes": ["Within 1.5 eV of the Fermi level the density of states, per eV and atom and averaged over about 0.1 eV, is highest (2.17) at the lower end of that range. Within 1.5 eV of the Fermi level it is lowest (0.34) at +0.60 eV."]}, "run_times": {"this_property": ["Our DFT code, r²SCAN single point with density of states (19 atoms, 7×7×7 k-mesh, 12×12×12 k-mesh for the density of states): 3.3 min on 16 vCPUs (Intel Xeon)."]}}